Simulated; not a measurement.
{"material": "HfSi on InGaAs₂(110)", "family": "semiconductors under one contact", "design": {"semiconductor": "InGaAs2", "face": "(110)", "contact": "HfSi"}, "name": "HfSi on InGaAs₂(110)", "semiconductor": "InGaAs2", "semiconductor_face": "(110)", "contact": "HfSi", "contact_structure": "FeB type", "contact_space_group": "Pnma", "spin": "none, so any magnetic order is left out", "terminating_element": null, "segregated_element": null, "method": "Periodic cells of alternating semiconductor and contact, each with two interfaces and its own orientation of the contact, which takes the strain. The learned potential PET-MAD chose each cell's endings and arrangement. Our DFT code then relaxed all but the semiconductor's middle in r²SCAN (PAW, 480 eV). A barrier joins r²SCAN's Fermi level to the bulk's HSE06 band edges through the electrostatic potential in that middle, with spin–orbit coupling in the valence edge. It and the interface energy are means of the cell's two interfaces. The interface energy is against the bulk semiconductor and the strained contact, whose strain energy is the learned potential's, at the chemical potentials given, which are in the middle of any range that is left free, and against the pure element for any added atoms. That with no reservoir has each cell at the potentials that favour it least, of those that the two crystals allow with the difference between the two mixed elements held as given. A relaxation has settled once its forces are under 0.12 eV/Å and the next step promises under 0.03 eV, or once they are under 0.35 eV/Å and two steps have gained under 0.03 eV.", "check_against_measurements": {"summary": "The calculated electron barriers were compared with 84 published values, for cleanly laid metals and a few silicides on 16 semiconductors, and their difference between two semiconductors under one contact was 0.42 eV off (root mean square), or 0.38 eV without two partly finished cases. Diamond, SiC, GaN and ZnO were then set aside, as their barriers had been 0.6 to 1.2 eV off in separate checks of changing the contact, and on the other eleven it was 0.30 eV off, against 0.58 eV for predicting none, with barriers that were 0.16 eV too low on average, and nearly 0.4 eV on ZnS, ZnTe and CdTe. The difference between two contacts on one III–V crystal was worse than predicting none, and so was that between two nitrides or other such compounds on Si or Ge. On Ge, counting a later comparison, six of the seven contacts that were calculated under 0.35 eV measure 0.49 to 0.60. The ordered alloys, InAs, GaSb, AlSb, AlP, BP, BAs, BeTe, CdSe, the polar faces of CdS, compound contacts on any of these but Si and Ge, hole barriers, interface energies and the effect of changing the face are unchecked.", "properties": {"electron barrier": {"bar": "missed, with an error in a change of 0.42 eV, against a bar of 0.40 and 1.50 for predicting no change, once two partly finished cases are counted", "least_change_taken_as_resolved": "0.45 eV"}}, "failed": {"a barrier's change between two contacts on one III–V crystal": "an error in a change of 0.22 eV, against a bar of 0.40 and 0.17 for predicting no change", "a barrier's change between two nitrides or other such compounds on Si or Ge": "an error in a change of 0.36 eV, against a bar of 0.40 and 0.26 for predicting no change"}}, "notes": ["with one cell, the barrier is that of the arrangement found, and another search could give a different one", "arsenic's chemical potential is against its layers as r²SCAN relaxed them, which lie much further apart than in grey arsenic", "every interface is clean and at 0 K; the search lets the outer 3 to 4 Å of each crystal mix, which for a reactive metal can take up most or all of the contact, as that may be only 11 Å thick", "the search is short and can miss the lowest arrangement, and the barriers have no image lowering or band bending", "the k-mesh is shifted to leave out the zone's centre, so states at a band's very edge aren't sampled; a negative barrier means that the Fermi level lies in the band, and its size is rough", "VASP supplied the band edges' small steps from the k-mesh to the true extrema, and the spin–orbit shift", "the two mixed elements' chemical potentials differ as the energies of formation of InAs and GaAs do, or as nearly as the contact allows", "InGaAs₂ is an ordered crystal, which stands for the alloy with equal parts"], "caution": "Some of these results are doubtful; see the notes after them.", "electron_barrier_eV": -0.17, "hole_barrier_eV": 0.69, "hse06_band_gap_eV": 0.52, "interface_energy_J_per_m2": null, "interface_energy_with_no_reservoir_J_per_m2": null, "values_are": "means over the cells", "cells_without_a_result": 0, "barrier_standard_error_eV": 0.14, "barrier_standard_error_is": "from the 0.14 eV by which such a contact's cells usually scatter", "chemical_potentials_against_the_elements_eV": {"In": -0.36, "Ga": -0.49, "As": -0.36, "Hf": -0.86, "Si": -0.86}, "cells": [{"contact_face": "(100)", "contact_strains_percent": [-2.3, -4.2], "area_angstrom2": 73.8, "formula": "As40Ga19Hf40In18Si32", "electron_barrier_eV": -0.17, "hole_barrier_eV": 0.69, "interface_energy_J_per_m2": null, "rough_electron_barriers_at_the_semiconductors_upper_and_lower_faces_from_the_field_in_its_middle_eV": [-0.08, -0.26], "k_mesh": [4, 4, 1], "largest_force_eV_per_angstrom": 0.098, "relaxation_settled": true, "thickest_mixed_layer_angstrom": 0.0, "contact_atoms": 72, "contact_atoms_over_3.6_angstrom_from_the_semiconductors": 56, "structure_from_the_learned_potential": {"lattice_angstrom": [[4.154, 5.92, 0.0], [-8.308, 5.92, 0.0], [-3.119, 0.224, 42.51]], "species": ["Si", "Si", "Si", "Si", "Si", "Si", "Si", "Si", "Hf", "Hf", "Hf", "Hf", "Hf", "Hf", "Hf", "Hf", "As", "Ga", "As", "As", "As", "Ga", "Ga", "As", "As", "In", "In", "As", "In", "Ga", "Ga", "Ga", "As", "As", "As", "As", "In", "As", "In", "As", "In", "Ga", "As", "Ga", "As", "Ga", "As", "As", "In", "As", "In", "As", "In", "Ga", "As", "Ga", "As", "Ga", "As", "As", "In", "As", "In", "As", "In", "Ga", "As", "Ga", "As", "Ga", "As", "As", "As", "In", "As", "In", "In", "Ga", "Ga", "As", "Ga", "As", "As", "As", "In", "As", "In", "In", "Ga", "As", "As", "As", "As", "Hf", "Hf", "Hf", "Hf", "Hf", "Hf", "Hf", "Hf", "Si", "Si", "Si", "Si", "Si", "Si", "Si", "Si", "Hf", "Hf", "Hf", "Hf", "Hf", "Hf", "Hf", "Hf", "Si", "Si", "Si", "Si", "Si", "Si", "Si", "Si", "Hf", "Hf", "Hf", "Hf", "Hf", "Hf", "Hf", "Hf", "Si", "Si", "Si", "Si", "Si", "Si", "Si", "Si", "Hf", "Hf", "Hf", "Hf", "Hf", "Hf", "Hf", "Hf"], "cartesian_positions_angstrom": [[-3.164, 10.425, -15.763], [-5.283, 7.452, -15.758], [0.953, 7.443, -15.725], [-1.144, 4.475, -15.724], [1.084, 5.089, -15.237], [-3.045, 8.107, -15.22], [-5.118, 5.142, -15.213], [-0.976, 2.151, -15.211], [-5.168, 9.653, -14.248], [-1.049, 6.649, -14.154], [-3.158, 3.718, -14.136], [-7.309, 6.66, -14.138], [2.062, 6.581, -13.326], [-4.184, 6.728, -13.275], [-2.039, 9.609, -13.256], [-0.021, 3.648, -13.27], [-6.209, 8.44, -12.12], [-4.403, 11.118, -11.824], [-2.048, 2.705, -11.739], [-6.14, 5.855, -11.609], [-2.121, 7.399, -11.614], [-3.611, 4.776, -11.491], [-0.07, 5.932, -11.46], [-4.203, 10.422, -9.404], [0.02, 4.733, -9.297], [-6.304, 8.913, -9.402], [-2.093, 8.879, -9.375], [-4.109, 4.46, -9.134], [-1.962, 3.039, -9.104], [-4.128, 11.768, -7.296], [-4.172, 5.981, -7.21], [0.002, 5.974, -7.198], [-6.275, 7.286, -7.346], [-2.086, 7.297, -7.287], [2.142, 7.216, -7.23], [-4.154, 4.557, -5.193], [-2.077, 8.88, -5.193], [-4.154, 10.478, -5.193], [-6.231, 8.88, -5.193], [0.0, 4.557, -5.193], [-2.077, 2.96, -5.193], [-4.154, 5.92, -3.116], [-2.077, 7.283, -3.116], [-8.308, 5.92, -3.116], [-6.231, 7.283, -3.116], [0.0, 5.92, -3.116], [2.077, 7.283, -3.116], [-4.154, 4.557, -1.038], [-2.077, 8.88, -1.038], [-4.154, 10.478, -1.038], [-6.231, 8.88, -1.038], [0.0, 4.557, -1.038], [-2.077, 2.96, -1.038], [-4.154, 5.92, 1.038], [-2.077, 7.283, 1.038], [-8.308, 5.92, 1.038], [-6.231, 7.283, 1.038], [0.0, 5.92, 1.038], [2.077, 7.283, 1.038], [-4.154, 4.557, 3.116], [-2.077, 8.88, 3.116], [-4.154, 10.478, 3.116], [-6.231, 8.88, 3.116], [0.0, 4.557, 3.116], [-2.077, 2.96, 3.116], [-4.154, 5.92, 5.193], [-2.077, 7.283, 5.193], [-8.308, 5.92, 5.193], [-6.231, 7.283, 5.193], [0.0, 5.92, 5.193], [2.077, 7.283, 5.193], [-4.206, 10.379, 7.193], [-4.178, 4.477, 7.144], [-1.983, 3.096, 7.153], [0.073, 4.671, 7.383], [-2.109, 8.827, 7.3], [-6.302, 8.8, 7.375], [-4.336, 11.752, 9.186], [-4.172, 5.798, 9.143], [2.171, 7.531, 9.258], [0.13, 6.114, 9.482], [-2.118, 7.223, 9.404], [-6.333, 7.024, 9.56], [-5.126, 10.208, 10.974], [-4.137, 4.574, 11.506], [0.975, 5.21, 11.674], [-1.267, 2.525, 11.612], [-2.805, 8.157, 11.753], [-6.196, 6.352, 11.989], [-0.041, 8.322, 13.107], [-2.096, 5.438, 13.116], [-4.224, 11.267, 13.016], [-6.212, 8.433, 13.26], [-0.02, 3.94, 13.93], [1.991, 6.828, 13.974], [-2.068, 9.905, 14.054], [-4.196, 6.861, 14.1], [-1.1, 6.897, 15.126], [-3.181, 3.947, 15.116], [-7.318, 6.882, 15.165], [-5.205, 9.874, 15.172], [-1.014, 2.403, 15.923], [1.06, 5.35, 15.961], [-3.074, 8.338, 15.99], [-5.152, 5.37, 16.036], [0.976, 7.644, 16.609], [-1.11, 4.684, 16.616], [-5.256, 7.658, 16.657], [-3.164, 10.616, 16.66], [-1.036, 9.089, 17.598], [3.104, 6.14, 17.587], [-3.114, 6.14, 17.6], [1.02, 3.172, 17.592], [-6.234, 6.137, 18.638], [-2.083, 3.17, 18.609], [-4.155, 9.097, 18.63], [-0.006, 6.132, 18.608], [-4.23, 4.701, 19.601], [-0.083, 1.744, 19.595], [-2.154, 7.664, 19.602], [1.996, 4.705, 19.591], [-4.117, 11.284, 20.192], [0.043, 8.319, 20.187], [-6.194, 8.326, 20.192], [-2.035, 5.36, 20.186], [-2.108, 9.85, 21.177], [2.044, 6.888, 21.171], [-4.185, 6.89, 21.176], [-0.033, 3.93, 21.17], [-7.301, 6.892, 22.187], [-3.15, 3.93, 22.187], [-5.223, 9.852, 22.187], [-1.074, 6.89, 22.186], [-5.149, 5.363, 23.172], [-0.996, 2.404, 23.163], [-3.072, 8.321, 23.173], [1.08, 5.361, 23.164], [-3.19, 10.627, 23.759], [0.958, 7.662, 23.749], [-5.27, 7.669, 23.759], [-1.121, 4.706, 23.751], [-1.044, 9.094, 24.752], [3.117, 6.142, 24.738], [-3.127, 6.134, 24.756], [1.035, 3.184, 24.747], [-6.228, 6.144, 25.756], [-2.089, 3.164, 25.733], [-4.143, 9.097, 25.752], [-0.005, 6.131, 25.741]]}, "structure_relaxed_in_r2scan": {"lattice_angstrom": [[4.154, 5.92, 0.0], [-8.308, 5.92, 0.0], [-3.124, 0.215, 42.454]], "species": ["Si", "Si", "Si", "Si", "Si", "Si", "Si", "Si", "Hf", "Hf", "Hf", "Hf", "Hf", "Hf", "Hf", "Hf", "As", "Ga", "As", "As", "As", "Ga", "Ga", "As", "As", "In", "In", "As", "In", "Ga", "Ga", "Ga", "As", "As", "As", "As", "In", "As", "In", "As", "In", "Ga", "As", "Ga", "As", "Ga", "As", "As", "In", "As", "In", "As", "In", "Ga", "As", "Ga", "As", "Ga", "As", "As", "In", "As", "In", "As", "In", "Ga", "As", "Ga", "As", "Ga", "As", "As", "As", "In", "As", "In", "In", "Ga", "Ga", "As", "Ga", "As", "As", "As", "In", "As", "In", "In", "Ga", "As", "As", "As", "As", "Hf", "Hf", "Hf", "Hf", "Hf", "Hf", "Hf", "Hf", "Si", "Si", "Si", "Si", "Si", "Si", "Si", "Si", "Hf", "Hf", "Hf", "Hf", "Hf", "Hf", "Hf", "Hf", "Si", "Si", "Si", "Si", "Si", "Si", "Si", "Si", "Hf", "Hf", "Hf", "Hf", "Hf", "Hf", "Hf", "Hf", "Si", "Si", "Si", "Si", "Si", "Si", "Si", "Si", "Hf", "Hf", "Hf", "Hf", "Hf", "Hf", "Hf", "Hf"], "cartesian_positions_angstrom": [[-3.165, 10.447, -15.746], [-5.294, 7.457, -15.751], [0.948, 7.453, -15.721], [-1.149, 4.488, -15.72], [1.084, 5.096, -15.2], [-3.047, 8.108, -15.186], [-5.1, 5.138, -15.186], [-0.965, 2.149, -15.19], [-5.168, 9.65, -14.226], [-1.032, 6.63, -14.13], [-3.139, 3.709, -14.136], [-7.302, 6.674, -14.098], [2.064, 6.608, -13.338], [-4.204, 6.745, -13.254], [-2.024, 9.598, -13.241], [-0.034, 3.644, -13.259], [-6.203, 8.433, -12.126], [-4.354, 10.977, -11.923], [-2.019, 2.659, -11.686], [-6.172, 5.804, -11.587], [-2.13, 7.354, -11.602], [-3.603, 4.711, -11.549], [-0.041, 5.959, -11.477], [-4.229, 10.454, -9.422], [0.032, 4.728, -9.279], [-6.302, 8.915, -9.406], [-2.113, 8.906, -9.406], [-4.121, 4.473, -9.148], [-1.967, 3.064, -9.078], [-4.14, 11.769, -7.306], [-4.169, 5.977, -7.23], [-0.005, 5.98, -7.204], [-6.275, 7.285, -7.336], [-2.091, 7.314, -7.294], [2.133, 7.224, -7.212], [-4.154, 4.557, -5.193], [-2.077, 8.88, -5.193], [-4.154, 10.478, -5.193], [-6.231, 8.88, -5.193], [0.0, 4.557, -5.193], [-2.077, 2.96, -5.193], [-4.154, 5.92, -3.116], [-2.077, 7.283, -3.116], [-8.308, 5.92, -3.116], [-6.231, 7.283, -3.116], [0.0, 5.92, -3.116], [2.077, 7.283, -3.116], [-4.154, 4.557, -1.038], [-2.077, 8.88, -1.038], [-4.154, 10.478, -1.038], [-6.231, 8.88, -1.038], [0.0, 4.557, -1.038], [-2.077, 2.96, -1.038], [-4.154, 5.92, 1.038], [-2.077, 7.283, 1.038], [-8.308, 5.92, 1.038], [-6.231, 7.283, 1.038], [0.0, 5.92, 1.038], [2.077, 7.283, 1.038], [-4.154, 4.557, 3.116], [-2.077, 8.88, 3.116], [-4.154, 10.478, 3.116], [-6.231, 8.88, 3.116], [0.0, 4.557, 3.116], [-2.077, 2.96, 3.116], [-4.154, 5.92, 5.193], [-2.077, 7.283, 5.193], [-8.308, 5.92, 5.193], [-6.231, 7.283, 5.193], [0.0, 5.92, 5.193], [2.077, 7.283, 5.193], [-4.214, 10.382, 7.179], [-4.182, 4.48, 7.129], [-1.981, 3.111, 7.148], [0.091, 4.674, 7.357], [-2.116, 8.83, 7.316], [-6.297, 8.772, 7.418], [-4.312, 11.774, 9.187], [-4.163, 5.766, 9.168], [2.179, 7.539, 9.233], [0.145, 6.117, 9.466], [-2.107, 7.215, 9.401], [-6.306, 7.024, 9.599], [-5.119, 10.207, 10.94], [-4.178, 4.556, 11.526], [0.974, 5.212, 11.654], [-1.251, 2.53, 11.614], [-2.854, 8.186, 11.743], [-6.22, 6.299, 12.126], [-0.032, 8.313, 13.11], [-2.102, 5.433, 13.084], [-4.227, 11.217, 13.023], [-6.193, 8.45, 13.222], [-0.018, 3.951, 13.937], [1.991, 6.828, 14.0], [-2.067, 9.89, 14.101], [-4.181, 6.863, 14.138], [-1.096, 6.89, 15.139], [-3.168, 3.944, 15.126], [-7.293, 6.889, 15.152], [-5.202, 9.841, 15.196], [-1.003, 2.404, 15.92], [1.064, 5.342, 15.967], [-3.069, 8.332, 16.029], [-5.142, 5.364, 16.052], [0.976, 7.65, 16.631], [-1.112, 4.69, 16.644], [-5.267, 7.653, 16.69], [-3.174, 10.63, 16.672], [-1.038, 9.091, 17.598], [3.099, 6.151, 17.575], [-3.116, 6.134, 17.606], [1.017, 3.169, 17.572], [-6.247, 6.146, 18.655], [-2.097, 3.183, 18.637], [-4.175, 9.109, 18.646], [-0.02, 6.146, 18.628], [-4.241, 4.708, 19.59], [-0.094, 1.754, 19.572], [-2.165, 7.673, 19.588], [1.983, 4.711, 19.568], [-4.115, 11.282, 20.193], [0.045, 8.312, 20.194], [-6.191, 8.321, 20.197], [-2.031, 5.355, 20.192], [-2.103, 9.846, 21.156], [2.05, 6.882, 21.151], [-4.18, 6.883, 21.155], [-0.029, 3.924, 21.152], [-7.288, 6.882, 22.18], [-3.139, 3.918, 22.177], [-5.214, 9.84, 22.174], [-1.06, 6.874, 22.176], [-5.141, 5.354, 23.143], [-0.985, 2.392, 23.133], [-3.066, 8.307, 23.142], [1.089, 5.35, 23.137], [-3.202, 10.63, 23.743], [0.946, 7.67, 23.742], [-5.28, 7.676, 23.747], [-1.132, 4.712, 23.746], [-1.061, 9.103, 24.718], [3.107, 6.146, 24.702], [-3.144, 6.14, 24.73], [1.025, 3.184, 24.722], [-6.243, 6.145, 25.717], [-2.099, 3.174, 25.716], [-4.156, 9.103, 25.724], [-0.022, 6.144, 25.713]]}}], "notes_on_the_results": {"why_null": "Values of interface_energy_J_per_m2 and interface_energy_with_no_reservoir_J_per_m2 that aren't known to be sound are left out.", "notes": ["in cell 1 the two interfaces together are rich in the semiconductor's anions, as the search could choose among a face's endings and add atoms; a real contact with fewer to draw on could have another barrier", "at electron barriers under 0.17 eV the Fermi level is inside r²SCAN's own conduction band, whose electrons may hold the barrier up", "the search could add or remove atoms at the chemical potentials given, as if from a reservoir", "the calculated gap is 0.2 to 0.4 eV narrower than the measured one"]}, "run_times": ["structure search with the learned potential PET-MAD, 3 runs (125 to 173 atoms): 518 to 924 s each on 16 vCPUs (AMD EPYC, Intel Xeon).", "r²SCAN relaxation in our DFT code (149 atoms): 249 s on 16 vCPUs (Intel Xeon).", "r²SCAN single point in our DFT code (149 atoms): 639 s on 60 vCPUs (AMD EPYC)."]}